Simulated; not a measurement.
{"title": "Selective deposition: Ru(tmm)(CO)₃ [tricarbonyl(trimethylenemethane)ruthenium] on a layer of the inhibitor BuSH [butanethiol] on hydroxylated monoclinic HfO₂(-111), with 2.3 terminal OH and 2.3 bridging OH per nm²", "layer": {"each_molecule_binds_by": "BuSH + OH* → C₄H₉S* + H₂O", "molecules_in_the_full_cell": 5, "molecules_per_nm2": 3.8, "note": "The layer is taken as given here, whether or not it would form and last at a process's temperature."}, "notation": "A star marks what is bound to the surface, and an inhibitor's group is written as its formula in square brackets.", "series": [{"series": "Selective deposition: Ru(tmm)(CO)₃ [tricarbonyl(trimethylenemethane)ruthenium] on a layer of BuSH [butanethiol] on each surface", "what_changes": "the surface"}, {"series": "Selective deposition: each precursor on a layer of BuSH [butanethiol] on hydroxylated monoclinic HfO₂(-111), with 2.3 terminal OH and 2.3 bridging OH per nm²", "what_changes": "the precursor"}, {"series": "Selective deposition: Ru(tmm)(CO)₃ [tricarbonyl(trimethylenemethane)ruthenium] on a layer of each inhibitor on hydroxylated monoclinic HfO₂(-111), with 2.3 terminal OH and 2.3 bridging OH per nm²", "what_changes": "the inhibitor"}], "method": {"slab": "The slab was cut from the bulk crystal, with 3 trilayers, of which the lowest is held. Water was split on it, at places that were sought with the learned potential PET-MAD and ranked in r²SCAN+rVV10. Its back has the same ending, which is held too. Learned potentials proposed the layer's packing. For this record DFT relaxed all but the 45 held atoms of the slab's 186 (Hf₃₆C₂₀H₅₂S₅O₇₃), in a periodic cell of 11.87 by 12.09 Å at 114° (1.31 nm²) that is 32.5 Å high. Those atoms and that height are the full layer's.", "dft": "Plane-wave PAW DFT, with a cutoff of 540 eV (around which the plane waves fade out), the Γ point alone, Gaussian smearing of 0.01 eV and a dipole correction. Each gas is one molecule in a box, at the same cutoff. Structures were converged on r²SCAN+rVV10's own forces, to 0.05 eV/Å, or at worst 0.1, unless a doubt says otherwise, by our optimiser, in which a learned potential only chooses the next point. Each energy is then a single point with a search for lower electronic states, magnetic ones included. The values in HSE06-D3(BJ), optB88-vdW, rev-vdW-DF2 and ωB97M-V are such single points on r²SCAN+rVV10's structures, and not those methods' own minima or saddles.", "search": "The structures were proposed by the potential PET-MAD (PET-MAD-S 1.6, learned from r²SCAN without spin), with D3(BJ) added. For binding, the whole precursor was dropped on the layer from up to 28 starts, and the lowest were briefly annealed with the layer. A reaction's own start counts as bound too, unless the potential's way in to it has a hump that would hinder it. A lower start behind such a hump is noted, or listed as a reaction if it binds by over 1.8 eV. Each search's energies count from the lowest, in DFT, of a few forms of the layer alone, among them any lower one that it had itself made. These reactions were searched, unless a note says otherwise: the sort that is fastest on the clean face and up to two others, at the roomiest places that the layer leaves, and the likeliest of a few sorts of attack on the inhibitor. For each, the precursor was lowered into the layer from up to 28 starts, held with its bonds half made, and annealed. The lowest structures were climbed to saddles, or scanned along those bonds. Where the top was low, the precursor was also drawn back out by stages, to look for a higher point on its way in. DFT then converged the best path's top and its products, but didn't follow the path between them. A saddle has a negative curvature in DFT along the reacting bonds, and may have soft unstable motions besides. Where none was reached, the top is a structure that springs held, without the springs' energy, which can lie above or below the true saddle. Where the way in has a top too, the values are for the one whose free energy at 500 K is estimated to be higher, and each rate takes whichever is higher by its own method and temperature. A second learned potential also annealed some of the best structures, and its structure is used where DFT found that clearly lower. Where that had lowered a saddle much, its products were also relaxed from there, and are given if they're clearly lower. A lower pose or path, or another reaction altogether, may exist.", "warnings": "The optimiser's points go through the program's interface for dynamics, which can warn of a trajectory's energy whenever the search jumps to an unrelated structure. A real change of electronic state at a given structure shows against its single point, and is then listed as a doubt.", "states": "All of these are r²SCAN+rVV10's, unless a key names another method. An atom's number is its place in the cell, and a bonded neighbour is any atom within about 1.3 times the sum of the covalent radii, which at a saddle can be a mere contact. Energies count from the surface before the step, with any arriving gas far away. A slab's gap and edges are those of the whole thin slab at its k-points, surface states and underside included, so they aren't the material's own. The dipole is the whole cell's, and is positive where its positive end is on top. The room above a site is the mean distance to the inhibitors' nearest heavy atom from points 1.5, 3 and 4.5 Å above it, each counted up to 6 Å. Positions are those of the precursor and the atoms that hold it, with the vacuum along +z.", "rates": "Rates are by transition-state theory, from each named method's energies on r²SCAN+rVV10's structures, with a value for each temperature. The spread is the range of the methods' logarithms. rev-vdW-DF2 and optB88-vdW are close kin, so their agreement shows little. Gases are ideal, with their translation, rigid rotation, symmetry number and spin. Calculated vibrations are r²SCAN+rVV10's harmonic ones, of the whole molecule and of the surface's light atoms that it engages. A small imaginary one counts as real, and any under 50 cm⁻¹ is raised to that. Estimated vibrations come from a rule of ours, which turns a gas's rigid motions into soft vibrations and is fitted to calculated ones, so their prefactors are only typical ones. On 919 calculated states, most of them outside that fit, it misses the free energy's thermal part by 12% on average (about 13-fold in a rate at 280 °C), and by far more with bulky ligands, so it's shifted to match a like calculated state where there is one. For a bulky precursor that is bonded or reacting on an insulator's layer, that shift instead comes from fits of ours to how tightly its structure is held, made on about 4,000 calculated states. With each face left out in turn, they miss those states' thermal part by 5% on average (about threefold in a rate at 250 °C). They're less sure in the most crowded states, and at a top that is no saddle. Every site is taken to cover 0.2 nm², to match the calculated one, to ignore its neighbours and to trap each molecule that strikes it while it's empty. Desorption follows from that by detailed balance. “At once” marks a constant over kT/h, about 10¹³ s⁻¹, where this theory fails and no spread is given. A reaction's rate is how fast an unreacted site is converted for good, if that were its only reaction. A product can fall back until its by-product leaves, or until a further step uses it up, which is assumed to take a second. Only the time that a site spends unreacted is counted, so a rate can exceed that step's. The rate includes the wait for a molecule, so it can't exceed the collisions, and methods that all reach that limit may still differ on the barrier. Tunnelling, other conformers and a weakly bound molecule's free gliding are left out, so the spread isn't the whole error. These are single steps on an ideal face, and not rates of growth."}, "known_errors": ["This method's transition states missed our check against measurements: r²SCAN+rVV10 put 18 of 19, mostly of small molecules on silicon and metals, lower against the gas than experiments do, and was off by 0.38 eV on average (76% of their mean size, or 3.7 decades in a rate at 250 °C), and rev-vdW-DF2 by 0.30 eV (59%). A second check judged r²SCAN+rVV10's mean errors by pass marks that we fixed beforehand. Its measurements are mostly of small molecules, and its desorptions mostly of weakly bound ones, near 200 K. The 55 free-energy barriers to desorption from metals were 22% off, mostly too high, which passes, but is no better than guessing one value for all (rev-vdW-DF2 was 30% off, mostly too low, and misses). Without Au and Ag r²SCAN+rVV10's error is 32%, which would miss. The 31 on bare oxides and graphite were 18% off, which passes (rev-vdW-DF2 was 29% off, and misses). The 20 prefactors of desorption were 1.5 decades off, mostly too high, which only just passes, but is no better than guessing one value for all. The 16 free-energy barriers to a first reaction on metals were 26% off, mostly too low, which misses (rev-vdW-DF2 was 26% off, mostly too low, and misses). The 14 free-energy barriers to a layer's decomposition on metals were 51% off, mostly too high, which misses, and is no better than guessing one value for all (rev-vdW-DF2 was 50% off, and misses). The worst was four times too high, in a perfect layer that left its fragments no free site, and 3 more layers gave no value. The 10 chances that a precursor reacts at a collision were 4.2 decades off, too high in 8, which misses, and is no better than guessing one value for all (rev-vdW-DF2 was 4.0 decades off, too high in 8, and misses). About half of those references are our estimates from the dose that saturates a face, whereas the calculation is for its best site. The 12 chances that H₂ or CH₄ reacts at a collision with a metal were 1.6 decades off, too high in 12, which passes (rev-vdW-DF2 was 1.0 decades off, too high in 10, and passes). The 43 full layers' densities were 27% off, which misses. On metals the outcome was right for 42 of 43 molecules that react on heating, and 18 of 27 that leave whole, which misses. Another 5 of its slowest cases hadn't ended. No rate was checked for a precursor of Mo, Ru or Hf, on a native oxide, or for any precursor on a layer.", "The layer is one packing in a small periodic cell, on an ideal slab, and a missing molecule repeats in every cell. A real layer has a range of gaps, and boundaries and dirt, and can spread aside to make room. A co-reactant can also change it, as by hydrolysing a silane's remaining ligands. So these numbers don't say whether a real film grows. No barrier in a layer has been checked against a measurement.", "Forty cases on layers were searched again, from another seed and with twice the effort. In r²SCAN+rVV10, 76 bound states moved by 0.06 eV on average (5% of the binding), and three were lower by 0.2 to 0.9 eV. 126 reactions' tops moved by 0.15 eV (13% of their mean distance from the gas's level): 12 were lower by 0.2 to 1.3 eV, and 14 higher by 0.2 to 1.0. So the fastest rate at 250 °C moved over a hundredfold on 17 of 75 faces. Both searches share their potentials and their rules for sites, and can miss the same path.", "Outside the rates, energies are electronic ones, extrapolated to no smearing, with no zero-point, thermal or entropy terms and no spin–orbit coupling. They hold for this slab and coverage, and the slab's size wasn't varied for this case.", "These are calculated steps on ideal slabs, and no forecast of whether or where a film grows, even where the methods agree. A rule that we built on such steps called 22 of 50 published cases of selective deposition rightly (44%), where always saying “no selectivity” gets 25."], "doubts": ["A terminal OH can lean over to bridge two Hf at almost no change of energy, so an adsorbate can move it. On the like face of ZrO₂ every OH is bridging."], "on_the_full_layer": {"the_layer_alone": {"room_above_the_roomiest_site_Å": 2.5, "gap_eV": {"r²SCAN+rVV10": 3.72, "HSE06-D3(BJ)": 4.56}, "band_edges_from_the_vacuum_eV": {"r²SCAN+rVV10": {"highest_filled": -5.58, "lowest_empty": -1.86}, "HSE06-D3(BJ)": {"highest_filled": -6.05, "lowest_empty": -1.49}}, "dipole_e_Å": 0.22}, "binding": {"value": {"quantity": "adsorption energy of the whole precursor, which is negative where it binds", "eV": {"r²SCAN+rVV10": -0.5, "HSE06-D3(BJ)": -0.49, "optB88-vdW": -0.65, "rev-vdW-DF2": -0.4, "ωB97M-V": -0.57}, "agreement": "The slab's 5 methods with dispersion agree on the sign, and span 0.25 eV, or 50% of r²SCAN+rVV10's value."}, "held_by": "no bond or hydrogen bond, going by distances", "shortest_distances_Å": {"its C to an inhibitor's H": 2.67}, "height_of_its_Ru_above_the_undisturbed_layer's_highest_heavy_atom_Å": 1.0, "bader_charge_of_the_bound_molecule_e": -0.01}, "reactions": [{"sort": "a reaction in which the face's O–H bond parts", "equation": "Ru(tmm)(CO)₃ → RuC₇H₆O₃*, with new covalent bonds"}, {"sort": "loss of its CO to the gas", "equation": "Ru(tmm)(CO)₃ → Ru(tmm)(CO)₂* + CO"}, {"sort": "an attack at a lone pair of the inhibitor's S", "equation": "[C₄H₉S]* + Ru(tmm)(CO)₃ → [C₄H₉S]Ru(tmm)(CO)₂* + CO"}], "not_searched": ["The clean face's reaction O–H* + Ru(tmm)(CO)₃ → O–Ru(CO)₃(tmm·H)* wasn't searched here."], "rates": {"celsius": [150, 250, 350], "gas_pressure_Pa": 10, "log10_collisions_with_a_site_per_second": [4.2, 4.2, 4.1], "the_whole_molecule": {"vibrations": "estimated", "entropy_of_adsorption_J_per_mol_K_at_250_C_and_1_bar": -184, "desorption": {"log10_rate_constant_per_second": {"r²SCAN+rVV10": ["at once", "at once", "at once"], "rev-vdW-DF2": ["at once", "at once", "at once"], "optB88-vdW": [11.1, 12.3, "at once"], "HSE06-D3(BJ)": ["at once", "at once", "at once"], "ωB97M-V": [12.1, "at once", "at once"]}}, "log10_share_of_sites_taken_if_it_did_not_react": {"r²SCAN+rVV10": [-8.8, -9.7, -10.3], "rev-vdW-DF2": [-9.9, -10.7, -11.1], "optB88-vdW": [-6.9, -8.2, -9.0], "HSE06-D3(BJ)": [-8.8, -9.7, -10.3], "ωB97M-V": [-7.9, -9.0, -9.7], "spread": [3.0, 2.5, 2.1]}}, "reactions": [{"equation": "Ru(tmm)(CO)₃ → RuC₇H₆O₃*, with new covalent bonds"}, {"equation": "Ru(tmm)(CO)₃ → Ru(tmm)(CO)₂* + CO"}, {"equation": "[C₄H₉S]* + Ru(tmm)(CO)₃ → [C₄H₉S]Ru(tmm)(CO)₂* + CO, where the inhibitor's group is in square brackets", "vibrations": "estimated", "over_its_transition_state_from_the_bound_molecule": {"log10_prefactor_per_second_at_250_C": 11.8, "arrhenius_activation_energy_eV_at_250_C": {"r²SCAN+rVV10": 1.78, "rev-vdW-DF2": 1.83, "optB88-vdW": 1.68, "HSE06-D3(BJ)": 1.87, "ωB97M-V": 1.8}, "log10_rate_constant_per_second": {"r²SCAN+rVV10": [-9.4, -5.3, -2.6], "rev-vdW-DF2": [-9.9, -5.8, -3.0], "optB88-vdW": [-8.2, -4.4, -1.8], "HSE06-D3(BJ)": [-10.4, -6.2, -3.3], "ωB97M-V": [-9.6, -5.5, -2.7], "spread": [2.2, 1.8, 1.5]}}, "log10_reverse_rate_constant_per_second": {"r²SCAN+rVV10": [9.7, 10.3, 10.7], "rev-vdW-DF2": [10.5, 11.0, 11.3], "optB88-vdW": [10.6, 11.0, 11.4], "HSE06-D3(BJ)": [8.9, 9.6, 10.2], "ωB97M-V": [8.2, 9.1, 9.7], "spread": [2.4, 1.9, 1.7]}, "log10_chance_that_a_colliding_molecule_reacts_before_it_leaves": {"r²SCAN+rVV10": [-22.4, -19.2, -17.0], "rev-vdW-DF2": [-24.1, -20.6, -18.2], "optB88-vdW": [-19.3, -16.7, -14.9], "HSE06-D3(BJ)": [-23.4, -20.1, -17.7], "ωB97M-V": [-21.7, -18.7, -16.6], "spread": [4.8, 3.9, 3.3]}, "log10_rate_per_site_per_second_if_it_were_the_only_reaction": {"r²SCAN+rVV10": [-18.1, -15.0, -12.9], "rev-vdW-DF2": [-19.9, -16.5, -14.1], "optB88-vdW": [-15.0, -12.5, -10.8], "HSE06-D3(BJ)": [-19.2, -15.9, -13.6], "ωB97M-V": [-17.5, -14.5, -12.4], "spread": [4.9, 4.0, 3.3]}}]}}, "on_the_layer_with_one_molecule_missing": {"the_layer_alone": {"room_above_the_roomiest_site_Å": 3.3, "gap_eV": {"r²SCAN+rVV10": 3.71, "HSE06-D3(BJ)": 4.55}, "band_edges_from_the_vacuum_eV": {"r²SCAN+rVV10": {"highest_filled": -5.61, "lowest_empty": -1.89}, "HSE06-D3(BJ)": {"highest_filled": -6.07, "lowest_empty": -1.52}}, "dipole_e_Å": 0.2}, "binding": {"value": {"quantity": "adsorption energy of the whole precursor, which is negative where it binds", "eV": {"r²SCAN+rVV10": -0.87, "HSE06-D3(BJ)": -0.89, "optB88-vdW": -1.1, "rev-vdW-DF2": -0.75, "ωB97M-V": -0.98}, "agreement": "The slab's 5 methods with dispersion agree on the sign, and span 0.35 eV, or 40% of r²SCAN+rVV10's value."}, "held_by": "bonding of its O to the face's Hf", "shortest_distances_Å": {"its O to the face's Hf": 2.63}, "height_of_its_Ru_above_the_undisturbed_layer's_highest_heavy_atom_Å": -2.0, "bader_charge_of_the_bound_molecule_e": -0.03}, "reactions": [{"sort": "a reaction in which the face's O–H bond parts", "equation": "Ru(tmm)(CO)₃ → RuC₇H₆O₃*, with new covalent bonds"}, {"sort": "loss of its CO to the gas", "equation": "Ru(tmm)(CO)₃ → Ru(tmm)(CO)₂* + CO"}, {"sort": "an attack at a lone pair of the inhibitor's S", "equation": "[C₄H₉S]* + Ru(tmm)(CO)₃ → [C₄H₉S]Ru(tmm)(CO)₂* + CO"}], "not_searched": ["The clean face's reaction O–H* + Ru(tmm)(CO)₃ → O–Ru(CO)₃(tmm·H)* wasn't searched here."], "rates": {"celsius": [150, 250, 350], "gas_pressure_Pa": 10, "log10_collisions_with_a_site_per_second": [4.2, 4.2, 4.1], "the_whole_molecule": {"vibrations": "estimated", "entropy_of_adsorption_J_per_mol_K_at_250_C_and_1_bar": -178, "desorption": {"log10_prefactor_per_second_at_250_C": 17.3, "arrhenius_activation_energy_eV_at_250_C": {"r²SCAN+rVV10": 0.77, "rev-vdW-DF2": 0.65, "optB88-vdW": 1.0, "HSE06-D3(BJ)": 0.79, "ωB97M-V": 0.88}, "log10_rate_constant_per_second": {"r²SCAN+rVV10": [8.1, 9.8, 11.0], "rev-vdW-DF2": [9.5, 11.0, 12.0], "optB88-vdW": [5.3, 7.6, 9.1], "HSE06-D3(BJ)": [7.8, 9.6, 10.8], "ωB97M-V": [6.7, 8.8, 10.1], "spread": [4.2, 3.4, 2.9]}}, "log10_share_of_sites_taken_if_it_did_not_react": {"r²SCAN+rVV10": [-3.8, -5.7, -6.9], "rev-vdW-DF2": [-5.3, -6.8, -7.8], "optB88-vdW": [-1.1, -3.4, -5.0], "HSE06-D3(BJ)": [-3.6, -5.5, -6.7], "ωB97M-V": [-2.5, -4.6, -6.0], "spread": [4.2, 3.4, 2.8]}}, "reactions": [{"equation": "Ru(tmm)(CO)₃ → RuC₇H₆O₃*, with new covalent bonds"}, {"equation": "Ru(tmm)(CO)₃ → Ru(tmm)(CO)₂* + CO"}, {"equation": "[C₄H₉S]* + Ru(tmm)(CO)₃ → [C₄H₉S]Ru(tmm)(CO)₂* + CO, where the inhibitor's group is in square brackets", "vibrations": "estimated", "over_its_transition_state_from_the_bound_molecule": {"log10_prefactor_per_second_at_250_C": 12.1, "log10_rate_constant_per_second": {"r²SCAN+rVV10": [-11.4, -6.9, -3.9], "rev-vdW-DF2": [-11.3, -6.8, -3.8], "optB88-vdW": [-10.8, -6.5, -3.5], "HSE06-D3(BJ)": [-12.7, -8.0, -4.7], "ωB97M-V": [-14.0, -9.0, -5.6], "spread": [3.2, 2.5, 2.1]}}, "log10_rate_per_site_per_second_if_it_were_the_only_reaction": {"r²SCAN+rVV10": [-15.3, -12.6, -10.7], "rev-vdW-DF2": [-16.5, -13.6, -11.6], "optB88-vdW": [-12.0, -9.9, -8.5], "HSE06-D3(BJ)": [-16.3, -13.4, -11.4], "ωB97M-V": [-16.5, -13.6, -11.6], "spread": [4.5, 3.7, 3.1]}}]}}, "run_times": ["annealing of the layer with the learned potential PET-MAD and D3(BJ), 2 runs (174 to 186 atoms): 624 to 1,099 s each on 16 vCPUs (AMD EPYC).", "search for the precursor's poses on the layer with the learned potential PET-MAD and D3(BJ), 2 runs (191 to 203 atoms): 917 to 1,116 s each on 16 vCPUs (AMD EPYC).", "search for the precursor's reaction in the layer with the learned potential PET-MAD and D3(BJ), 6 runs (191 to 203 atoms): 3,159 to 5,338 s each on 16 vCPUs (AMD EPYC, Intel Xeon).", "r²SCAN+rVV10 relaxation of a molecule in the DFT code, with the learned potential PET-MAD choosing the steps, 2 runs (2 to 17 atoms): 14 to 42 s each on 8 vCPUs (AMD EPYC).", "r²SCAN+rVV10 single point of a molecule in the DFT code, with a search for lower electronic states, 2 runs (2 to 17 atoms): 18 to 45 s each on 8 vCPUs (AMD EPYC).", "r²SCAN+rVV10 relaxation, with the learned potential PET-MAD choosing the steps, 27 runs (174 to 203 atoms): 54 to 757 s each on 16 vCPUs (AMD EPYC, Intel Xeon).", "anneals by molecular dynamics, and relaxations with a learned potential, and not DFT, 9 runs (191 to 203 atoms): 48 to 157 s each on one shared H100.", "r²SCAN+rVV10 single point, with a search for lower electronic states, 19 runs (174 to 203 atoms): 155 to 745 s each on 16 vCPUs (AMD EPYC, Intel Xeon).", "r²SCAN+rVV10 search for a saddle in the DFT code, with the learned potential PET-MAD choosing the steps, 9 runs (191 to 203 atoms): 161 to 1,202 s each on 16 vCPUs (AMD EPYC, Intel Xeon).", "r²SCAN+rVV10 held relaxation, with the learned potential PET-MAD choosing the steps (203 atoms): 254 s on 16 vCPUs (AMD EPYC).", "rev-vdW-DF2 single point, with a search for lower electronic states, 3 runs (174 to 189 atoms): 188 to 258 s each on 16 vCPUs (AMD EPYC, Intel Xeon).", "optB88-vdW single point, with a search for lower electronic states, 3 runs (174 to 189 atoms): 80 to 173 s each on 16 vCPUs (AMD EPYC).", "HSE06-D3(BJ) single point, with a search for lower electronic states, 3 runs (174 to 189 atoms): 657 to 1,018 s each on 16 vCPUs (AMD EPYC).", "ωB97M-V single point, with a search for lower electronic states, 3 runs (174 to 189 atoms): 2,159 to 6,722 s each on 16 vCPUs (AMD EPYC, Intel Xeon).", "rev-vdW-DF2 single point of a molecule in the DFT code, with a search for lower electronic states, 2 runs (2 to 17 atoms): 12 to 36 s each on 8 vCPUs (AMD EPYC).", "optB88-vdW single point of a molecule in the DFT code, with a search for lower electronic states, 2 runs (2 to 17 atoms): 10 to 38 s each on 8 vCPUs (AMD EPYC).", "HSE06-D3(BJ) single point of a molecule in the DFT code, with a search for lower electronic states (17 atoms): 16 s on one H200.", "ωB97M-V single point of a molecule in the DFT code, with a search for lower electronic states (17 atoms): 24 s on one H200.", "HSE06-D3(BJ) single point of a molecule in the DFT code, with a search for lower electronic states (2 atoms): 11 s on 8 vCPUs (AMD EPYC).", "ωB97M-V single point of a molecule in the DFT code, with a search for lower electronic states (2 atoms): 28 s on 8 vCPUs (AMD EPYC).", "rev-vdW-DF2 single points on 7 structures in the DFT code, with a search for lower electronic states (203 atoms): 609 s on 16 vCPUs (AMD EPYC).", "optB88-vdW single points on 7 structures in the DFT code, with a search for lower electronic states (203 atoms): 1,657 s on 16 vCPUs (AMD EPYC).", "HSE06-D3(BJ) single points on 7 structures in the DFT code, with a search for lower electronic states (203 atoms): 5,279 s on 16 vCPUs (AMD EPYC).", "a run of the DFT code that needed more memory (203 atoms): 9,209 s on 16 vCPUs (AMD EPYC).", "ωB97M-V single points on 7 structures in the DFT code, with a search for lower electronic states (203 atoms): 16,103 s on 32 vCPUs (Intel Xeon).", "rev-vdW-DF2 single points on 9 structures in the DFT code, with a search for lower electronic states (191 atoms): 792 s on 16 vCPUs (AMD EPYC).", "optB88-vdW single points on 9 structures in the DFT code, with a search for lower electronic states (191 atoms): 728 s on 16 vCPUs (AMD EPYC).", "HSE06-D3(BJ) single points on 9 structures in the DFT code, with a search for lower electronic states (191 atoms): 6,201 s on 16 vCPUs (AMD EPYC).", "ωB97M-V single points on 9 structures in the DFT code, with a search for lower electronic states (191 atoms): 23,020 s on 16 vCPUs (AMD EPYC).", "r²SCAN+rVV10 force constants by finite differences in the DFT code, 2 runs (191 atoms): 806 to 1,933 s each on 16 vCPUs (AMD EPYC, Intel Xeon).", "r²SCAN+rVV10 force constants by finite differences in the DFT code (17 atoms): 810 s on 8 vCPUs (AMD EPYC)."]}